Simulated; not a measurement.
{"formula": "Li2SrTiO4", "space_group": "P3_121", "property": "refractive index and optical absorption", "method": {"name": "r²SCAN by independent particles, moved to HSE06's gap, without excitons, local fields, phonons or spin–orbit coupling", "program": "dft", "known_error": "In our tests on 54 crystals with direct gaps over 1.2 eV, it missed the refractive index measured below the gap by 3% on average, while Abbe numbers were about a quarter too high, and absorption near the edge was often only half the measured."}, "notes": ["The onsets share the error of HSE06's gap. In our tests on 35 oxides of early transition metals to which it gave over 4 eV, HSE06's gap was always wider than the measured one, mostly an edge of absorption, by 1.0 eV on average.", "Coordinates of k are in the reciprocal axes of the conventional cell.", "The remaining notes are on the crystal's structure and ground state.", "In a wide-gap oxide of Ti, V, Nb, Ta, Mo or W, the gap in r²SCAN is typically 0 to 15% below the measured edge of absorption, by our tests."], "structure": {"cell": {"a": 5.163, "c": 12.777}, "sites": [["Li", "6c", 0.0694, 0.4165, 0.4209], ["Sr", "3a", 0.4171, 0, "1/3"], ["Ti", "3b", 0.282, 0, "5/6"], ["O", "6c", 0.0462, 0.5108, 0.0527], ["O", "6c", 0.0925, 0.762, 0.4991]], "relaxed_in": "r²SCAN", "starting_structure": "a guess, made by putting other elements into another crystal's structure, and relaxing or resizing it with learned potentials"}, "values": {"refractive_index_at_long_wavelengths": 1.83, "electronic_permittivity": 3.34, "refractive_index_at_589_nm": 1.86, "birefringence_at_long_wavelengths": 0.001, "birefringence_at_589_nm": 0.0, "abbe_number": 39, "onset_of_direct_absorption_at_1_per_μm_eV": 6.42, "onset_above_band_gap_eV": 0.5, "onset_of_direct_absorption_at_10_per_μm_eV": 6.59, "direct_absorption_at_589_nm_per_μm": 0, "efficiency_of_an_ideal_solar_cell_0.5_μm_thick_by_direct_absorption_percent": 0.0}, "ground_state": {"method": "r²SCAN", "program": "dft", "energy_above_hull_meV_per_atom": 0, "magnetic_order": "none"}, "notes_on_the_results": {"notes": ["Every transition is moved up by 1.05 eV, which makes the least direct gap 6.12 eV, as in HSE06. The band gap in HSE06 is 5.92 eV, and without phonons nothing is absorbed between the two.", "The transition across r²SCAN's least direct gap, at a point near k = (0, 0, 0.11), is forbidden or nearly so: its Kane energy 2|p|²/m is under 0.01 eV. The first transition at that point whose mean Kane energy is 1 eV or more lies 0.99 eV higher.", "Direct absorption that is under 1 per μm, but can still matter in a thick piece, begins at the least direct gap of 6.12 eV.", "Some polarisation reaches 1 per μm at 6.40 eV, and at 6.49 eV all of them do, a spread of 0.09 eV. By axis, it is first reached at 6.40 eV across c and 6.49 eV along c.", "Up to 13 eV, the mean ε₂, smoothed by 0.1 eV, has peaks of 6.1 at 8.7 eV and 3.3 at 11.2 eV."]}, "run_times": {"this_property": ["HSE06 single point with band energies (24 atoms, 36 k-points, bands at 4 k-points): 34 s on 16 vCPUs (AMD EPYC).", "r²SCAN single point with independent-particle optics (24 atoms, 72 k-points, 175 bands, k·p interpolation between the k-points): 46 s on 4 vCPUs (AMD EPYC).", "r²SCAN single point with independent-particle optics (24 atoms, 72 k-points, 1 k-point for the optics, 73 empty bands): 37 s on 4 vCPUs (AMD EPYC).", "Together these used 15 vCPU-minutes."]}}